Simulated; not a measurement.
{"guest": "Mg", "face": "NbSi₂(10-12)", "about": "Mg in place of Nb, from the face inwards. That bears on whether it gathers at the face of a growing film of NbSi2, or is buried in it. The face was cut from the crystal with a = 4.81, c = 6.61 Å, with Si outermost.", "method": "Plane-wave PAW DFT in VASP 6.6.1, with its usual datasets at 450 eV. rev-vdW-DF2 made the structures, from the proposals of the learned potential PET-MAD. RPBE, BEEF-vdW and r²SCAN+rVV10 are single points on those, with all lengths scaled to each one's own lattice. The face is an ideal one, in a small cell with no other defect, and energies are electronic unless they say otherwise. The slab is Nb24Si52, 10.2 Å thick with its lowest 24 atoms held, in a cell of 1.02 nm² by 23.9 Å. Its k-mesh is 2×2 shifted for structures and 4×3 shifted for energies, which are extrapolated from a Gaussian smearing of 0.2 eV, and have a dipole correction. The slab's runs have no spin, and each state was tested for a magnet from one start in rev-vdW-DF2. As the clean slab relaxed, an atom moved by 0.39 Å from the ideal cut. Against rev-vdW-DF2's, lengths are +0.5% in RPBE, +0.0% in BEEF-vdW, -0.4% in r²SCAN+rVV10. The guest is counted from solid Mg, and the atom that it replaces from solid Nb, which needn't be in equilibrium with this compound.", "search": "One Nb atom was replaced in each of 4 of its planes. At each site, PET-MAD relaxed 32 starts up to 1.5 Å off the site, and DFT the lowest one or two that stayed within 2.4 Å of it and left the other atoms on theirs. Any structure in which whole planes of the film had slid was set aside, even if lower, since these values are for the unfaulted film. The guest may be lower between the atoms, on top of the face, or where a neighbour has filled the site, none of which is sought here, and nor is any barrier.", "known_errors": ["Our check against measurements, mostly quoted ones, had only lone atoms in pure metals, with no halogen and only two on a lattice site. It added the interstitials' zero-point energies. For the deepest H's energy against the enthalpy of solution in the bulk, in 14 cases (H), rev-vdW-DF2 was off by a mean 0.11 eV (24% of their mean size), and by 21% in the changes between them, which met our mark. The first figure is 42% in RPBE, 52% in BEEF-vdW and 23% in r²SCAN+rVV10. For the face's state against the deepest, beside the enthalpy of segregation, in 15 cases (C, S, Si and H), rev-vdW-DF2 was off by a mean 0.29 eV (23% of their mean size), and by 56% in the changes between them, which missed our mark. The first figure is 25% in RPBE, 25% in BEEF-vdW and 30% in r²SCAN+rVV10. Those on a lattice site were off by 0.70 eV (50%) and 0.75 eV (79%), against measurements that we had marked beforehand as weak.", "In random samples, the differences between a case's states and tops moved by a mean 0.01 eV (1% of their mean size) and at most 0.10 eV, in 174 cases, with two more k-points each way in rev-vdW-DF2. Lone atoms' formation energies then moved by a mean 0.01 eV (1% of their mean size) and at most 0.14 eV, in 171 cases. The Bader charges' grid wasn't tested.", "Our DFT code, a second code with its own datasets, differed on the energies between states and tops by a mean 0.02 eV (1% of their mean size) and at most 0.14 eV, in 122 cases, and in r²SCAN+rVV10 by a mean 0.02 eV (1% of their mean size) and at most 0.15 eV, in 122 cases. It didn't repeat the formation energies.", "On lattice sites, a larger slab moved those differences in rev-vdW-DF2 by a mean 0.11 eV (13% of their mean size) and at most 0.53 eV, in 18 cases, and the formation energies by a mean 0.09 eV (5% of their mean size) and at most 0.59 eV, in 20 cases.", "Between the atoms, a larger slab moved those differences in rev-vdW-DF2 by a mean 0.08 eV (4% of their mean size) and at most 0.37 eV, in 9 cases, and the formation energies by a mean 0.05 eV (4% of their mean size) and at most 0.20 eV, in 9 cases.", "With three times the starts, on the same potential, 1 of 119 states and 1 of 15 tops were new or over 0.05 eV lower."], "sites": [{"site_under_the_outermost_atoms_Å": 0.7, "the_guest_lies": "in the site", "formation_energy_eV": {"rev-vdW-DF2": 0.9, "RPBE": 1.02, "BEEF-vdW": 0.97, "r²SCAN+rVV10": 1.0, "range": "0.12 eV, 12% of their mean size", "signs": "agree"}, "energy_over_that_at_4.1_Å_eV": {"rev-vdW-DF2": -1.93, "RPBE": -1.85, "BEEF-vdW": -2.0, "r²SCAN+rVV10": -2.11, "range": "0.26 eV, 13% of their mean size", "signs": "agree"}, "in_rev-vdW-DF2": {"move_off_the_site_Å": 0.57, "height_over_the_clean_face's_outermost_atoms_Å": -0.23, "nearest_neighbours_Å": {"Si": [2.73, 2.82, 2.85, 2.85, 2.98, 3.07, 3.1, 3.25], "Nb": [3.18]}, "bader_charge_e": 1.41, "largest_move_of_a_film_atom_Å": 0.89, "it_and_its_neighbours_Å": "Mg 0.00 0.00 -0.23; Si 2.58 -0.86 0.01; Si 1.37 -1.74 -1.98; Si -2.26 1.19 -1.51; Si -0.97 -0.69 -2.82; Si 1.29 2.69 -0.34; Si -2.68 -1.45 0.18; Si 0.00 2.24 -2.37; Nb -1.00 -2.86 -1.20; Si 2.74 1.19 -1.53"}}, {"site_under_the_outermost_atoms_Å": 1.2, "the_guest_lies": "in the site", "formation_energy_eV": {"rev-vdW-DF2": 0.97, "RPBE": 1.17, "BEEF-vdW": 1.15, "r²SCAN+rVV10": 1.23, "range": "0.26 eV, 23% of their mean size", "signs": "agree"}, "energy_over_that_at_4.1_Å_eV": {"rev-vdW-DF2": -1.85, "RPBE": -1.71, "BEEF-vdW": -1.82, "r²SCAN+rVV10": -1.88, "range": "0.17 eV, 9% of their mean size", "signs": "agree"}, "in_rev-vdW-DF2": {"move_off_the_site_Å": 0.73, "height_over_the_clean_face's_outermost_atoms_Å": -0.5, "nearest_neighbours_Å": {"Si": [2.76, 2.86, 2.89, 2.94, 2.95, 2.97, 3.12, 3.37], "Nb": [3.23, 3.24]}, "bader_charge_e": 1.43, "largest_move_of_a_film_atom_Å": 0.63, "it_and_its_neighbours_Å": "Mg 0.00 0.00 -0.50; Si -2.58 -0.97 -0.35; Si 2.20 1.13 -1.93; Si -1.43 2.43 0.11; Si -1.39 -1.78 -2.39; Si 0.91 -0.74 -3.21; Si 2.65 -1.32 -0.21; Si -2.57 1.09 -1.89; Nb 0.98 3.07 -0.74; Nb 0.96 -2.92 -1.53; Si -0.26 2.35 -2.90"}}, {"site_under_the_outermost_atoms_Å": 3.3, "the_guest_lies": "in the site", "formation_energy_eV": {"rev-vdW-DF2": 2.49, "RPBE": 2.56, "BEEF-vdW": 2.63, "r²SCAN+rVV10": 2.75, "range": "0.26 eV, 10% of their mean size", "signs": "agree"}, "energy_over_that_at_4.1_Å_eV": {"rev-vdW-DF2": -0.34, "RPBE": -0.32, "BEEF-vdW": -0.34, "r²SCAN+rVV10": -0.36, "range": "0.04 eV, 12% of their mean size", "signs": "agree"}, "in_rev-vdW-DF2": {"move_off_the_site_Å": 0.02, "height_over_the_clean_face's_outermost_atoms_Å": -3.27, "nearest_neighbours_Å": {"Si": [2.63, 2.64, 2.65, 2.69, 2.78, 2.8, 2.82, 2.86, 2.92, 2.93], "Nb": [3.2]}, "bader_charge_e": 1.53, "largest_move_of_a_film_atom_Å": 0.14, "it_and_its_neighbours_Å": "Mg 0.00 0.00 -3.27; Si 1.21 -1.93 -4.59; Si -1.17 -0.81 -5.49; Si 0.06 0.40 -0.65; Si 0.01 2.49 -2.27; Si -2.37 1.18 -4.12; Si -0.01 2.19 -5.00; Si 2.44 -1.09 -2.37; Si 0.00 -2.10 -1.32; Si -2.53 -1.13 -2.37; Si 2.54 1.18 -4.14; Nb -1.16 -2.94 -3.72"}}, {"site_under_the_outermost_atoms_Å": 4.1, "the_guest_lies": "in the site", "formation_energy_eV": {"rev-vdW-DF2": 2.83, "RPBE": 2.87, "BEEF-vdW": 2.97, "r²SCAN+rVV10": 3.11, "range": "0.28 eV, 10% of their mean size", "signs": "agree"}, "in_rev-vdW-DF2": {"move_off_the_site_Å": 0.06, "height_over_the_clean_face's_outermost_atoms_Å": -4.08, "nearest_neighbours_Å": {"Si": [2.66, 2.67, 2.7, 2.7, 2.79, 2.83, 2.85, 2.88, 2.92, 2.93], "Nb": [3.14]}, "bader_charge_e": 1.54, "largest_move_of_a_film_atom_Å": 0.16, "it_and_its_neighbours_Å": "Mg 0.00 0.00 -4.08; Si -0.03 -2.49 -5.02; Si 1.18 2.03 -2.83; Si -1.20 0.91 -1.84; Si 0.03 -0.30 -6.77; Si 2.38 1.14 -5.01; Si 0.03 2.19 -5.87; Si -2.49 -1.11 -3.26; Si 2.51 -1.11 -3.21; Si 0.05 -2.24 -2.21; Si -2.52 1.17 -5.02; Nb 1.20 -0.18 -1.18"}}], "run_times": ["rev-vdW-DF2 single points on a crystal at several volumes in VASP, 3 runs (1 to 9 atoms): 382 to 774 s each on 16 vCPUs (AMD EPYC).", "RPBE single points on a crystal at several volumes in VASP, 3 runs (1 to 9 atoms): 25 to 153 s each on 16 vCPUs (AMD EPYC, Intel Xeon).", "BEEF-vdW single points on a crystal at several volumes in VASP, 3 runs (1 to 9 atoms): 380 to 795 s each on 16 vCPUs (AMD EPYC).", "r²SCAN+rVV10 single points on a crystal at several volumes in VASP, 3 runs (1 to 9 atoms): 96 to 637 s each on 16 vCPUs (AMD EPYC).", "a search with the learned potential PET-MAD, 5 runs (76 atoms): 45 to 97 s each on 16 vCPUs (AMD EPYC, Intel Xeon).", "rev-vdW-DF2 relaxation of a slab in VASP, with the learned potential PET-MAD choosing the steps, 7 runs (76 atoms): 685 to 1,460 s each on 16 vCPUs (AMD EPYC, Intel Xeon).", "rev-vdW-DF2 single point on a slab in VASP, with Bader's charges by critic2, 6 runs (76 atoms): 550 to 943 s each on 16 vCPUs (AMD EPYC).", "RPBE, BEEF-vdW and r²SCAN+rVV10 single points on a slab in VASP, 5 runs (76 atoms): 2,222 to 5,394 s each on 16 vCPUs (AMD EPYC, Intel Xeon).", "rev-vdW-DF2 test for spin in VASP, 5 runs (76 atoms): 903 to 1,678 s each on 16 vCPUs (AMD EPYC, Intel Xeon)."]}